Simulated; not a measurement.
{"formula": "CuNbO3F", "space_group": "P-1", "property": "surface energy and band edges", "of": {"face": "(0 0 1)", "termination": "O, with F at 1.63 Å beneath it as cut"}, "method": {"name": "r²SCAN on a slab, with HSE06 for the band edges that are marked so", "program": "dft", "known_error": "Magnets with a gap are untested, and on ten faces of other crystals ionisation energies were on average 0.8 eV too low in r²SCAN and 0.4 eV off in HSE06, and up to 1.7 and 1.1 too low."}, "notes": ["The slab was started in the crystal's magnetic order, and no other was tried at the face.", "The band edges are the crystal's own, and leave out the face's states in the gap.", "The moments are sizes, for each element's outermost atoms, however deep those lie. Each is within a sphere whose radius is about 0.4 of its atom's shortest bond, so a change in that bond at the face changes the value by that alone.", "The cut isn't flat, but goes round some atoms.", "The cut breaks 8.1 Cu–O (1.86 Å) bonds per nm², for the two new faces together.", "The slab's atoms weren't shaken in DFT, so any distortion that orders the orbitals at the face may have been missed. In our tests with a U on six faces whose ions have a choice of orbitals, shaking lowered two surface energies, by 12 and 23%.", "The slab is bare and stoichiometric. A learned potential (PET-OMat) chose its cut and starting positions, from which r²SCAN relaxed it, with its middle held. A reconstruction may have been missed.", "The remaining notes are on the crystal's structure and ground state.", "r²SCAN can choose the wrong magnetic order, or give one to a crystal that really has none."], "caution": "The crystal's structure or ground state is in some doubt; see the notes after the results.", "values": {"surface_energy_J_per_m2": 0.93, "ionisation_energy_eV": 8.29, "electron_affinity_eV": 6.54, "ionisation_energy_hse06_eV": 9.4, "electron_affinity_hse06_eV": 5.37, "gap_at_face_eV": 0.99, "empty_surface_states_below_conduction_bottom_eV": 0.76, "tensile_surface_stress_averaged_over_directions_N_per_m": 1.0, "outer_atoms_move_out_from_slab_middle_A": {"O": -0.01}, "moment_within_spheres_of_topmost_atoms_μB": {"Cu": 0.64}, "their_moment_within_spheres_in_the_crystal_μB": {"Cu": 0.69}}, "structure": {"cell": {"a": 3.779, "b": 6.62, "c": 6.593, "alpha": 66.76, "beta": 86.75, "gamma": 81.34}, "sites": [["Cu", "2i", 0.2136, 0.3552, 0.1914], ["Nb", "2i", 0.2352, 0.1641, 0.7798], ["O", "2i", 0.1759, 0.3955, 0.8878], ["O", "2i", 0.2217, 0.3079, 0.4892], ["O", "2i", 0.2516, 0.9179, 0.1458], ["F", "2i", 0.3331, 0.85, 0.7588]], "relaxed_in": "r²SCAN", "starting_structure": "a measured one from the Crystallography Open Database", "slab": {"atoms": 72, "thickness_A": 18.2, "surface_cell": {"a": 3.78, "b": 13.21, "gamma": 82.2}}}, "ground_state": {"method": "r²SCAN", "program": "dft", "energy_above_hull_meV_per_atom": 27, "magnetic_order": "antiferromagnetic"}, "notes_on_the_results": {"notes": ["Another cut of this face gives 0.9 J/m².", "The remaining notes are on the crystal's structure and ground state.", "Without a U, the gap in r²SCAN of a compound with moments on an open d shell can be several times too narrow."]}, "run_times": {"this_property": ["The learned potential PET-OMat, first guess at the structure, which DFT may not use (24 atoms): 11 s on 4 vCPUs (AMD EPYC).", "The learned potential PET-OMat, screening and relaxations of candidate slabs, 4 runs: from 3.1 min (at most 96 atoms, 1 face) to 9.3 min (at most 96 atoms, 12 faces) on 16 vCPUs (AMD EPYC), summing to 23 min.", "r²SCAN relaxation in a fixed cell, 3 runs (spin-polarised, cell with vacuum): from 33 s (48 atoms, 10 k-points, 5 steps) to 66 s (72 atoms, 6 k-points, 7 steps) on 16 vCPUs (AMD EPYC), summing to 2.4 min.", "r²SCAN single point, 5 runs (spin-polarised): from 17 s (24 atoms, 42 k-points) to 4.2 min (72 atoms, 6 k-points, cell with vacuum) on 4 vCPUs, summing to 6.5 min.", "r²SCAN single point (48 atoms, 12 k-points, spin-polarised, cell with vacuum): 39 s on 16 vCPUs (AMD EPYC).", "r²SCAN relaxation in a fixed cell, 5 runs (spin-polarised, cell with vacuum): from 90 s (72 atoms, 10 k-points, 6 steps) to 8.4 min (144 atoms, 6 k-points, 9 steps) on 16 vCPUs (AMD EPYC), summing to 18 min.", "r²SCAN single point, 10 runs (spin-polarised): from 19 s (48 atoms, 4 k-points, cell with vacuum) to 6.1 min (144 atoms, 12 k-points, cell with vacuum) on 16 vCPUs (AMD EPYC), summing to 16 min.", "r²SCAN single point with band energies, 5 runs (spin-polarised): from 10 s (24 atoms, 24 k-points, bands at 1 k-point) to 12 min (144 atoms, 12 k-points, bands at 17 k-points, cell with vacuum) on 16 vCPUs (AMD EPYC), summing to 21 min.", "HSE06 single point with band energies (24 atoms, 24 k-points, bands at 3 k-points, spin-polarised): 52 s on 16 vCPUs (AMD EPYC).", "HSE06 single point, 4 runs (spin-polarised, cell with vacuum): from 97 s (48 atoms, 4 k-points) to 21 min (96 atoms, 6 k-points) on 16 vCPUs (AMD EPYC), summing to 30 min.", "Together these used 30 vCPU-hours.", "These runs were for 4 cuts of its faces together."]}}